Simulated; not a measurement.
{"material": "amorphous Ge₇₂Si₁₅Bi₁₃ oxide", "family": "optical oxide films and glasses", "design": {"base": "Ge", "second": "Bi", "second_percent": 13, "third": "Si", "third_percent": 15, "fourth": null, "fourth_percent": 0}, "nominal_atomic_percent": {"Bi": 4.43, "Ge": 24.53, "O": 65.93, "Si": 5.11}, "method": "One cell of this glass, which learned potentials quenched from the melt and DFT then relaxed. One cell's values scatter about the glass's. Springs kept the hot anions from pairing. So fast a quench leaves more disorder than a real glass has, and the composition may really crystallise or unmix. VASP then calculated the cells in r²SCAN+rVV10 at one k-point, without spin. A cell counts as relaxed if no force is over 0.15 eV/Å. A learned potential proposes how the ions follow a strain or a field, and directions in which it slides are pinned. That can leave one cell's modulus a fifth too high. The moduli are Voigt's averages, an upper bound. Neighbours are counted within 1.32 times the cation's usual distance to its three nearest anions, and their means are over the cations. The mean bond length averages each kind of bond's median. The formation energy is from the elements' crystals and molecules, whose runs had their own cutoff and k-meshes, with no correction. The electrons' responses are plain r²SCAN's. The spectrum is of independent electrons on a finer mesh, with the empty bands raised by HSE06's shift. Tauc's line is fitted where α is 30,000 to 200,000 per cm, and no gap is given where it ends well below the cells' lowest transitions. The index is at 633 nm, from ε∞ in a finite field, with that spectrum's dispersion.", "check_against_measurements": {"summary": "Against measurements on dense films and bulk glasses of oxides and oxynitrides, this method's mean error, and its root-mean-square error in a change, were: density 1% low and 5% (45 cases); Young's modulus 18% low and 21% (29 cases); index 1% high and 3% (34 cases); dielectric constant κ 3% low and 37% (76 cases); Tauc gap 13% low and 23% (31 cases, and 1 with no value). Over amorphous materials of all sorts, they were 1% high and 2% for 50 bond lengths, and 1% high and 13% for 53 coordination numbers. No formation energy or thermal conductivity was compared.", "properties": {"density": {"bar": "met", "least_change_taken_as_resolved": "12%"}, "Young's modulus": {"bar": "missed, with an error in a change of 21% (23% among films), against a bar of 11% and 64% for predicting no change", "least_change_taken_as_resolved": "26%"}, "refractive index": {"bar": "missed, with an error in a change of 4.1% among films, against a bar of 3.5% and 19% for predicting no change", "least_change_taken_as_resolved": "7%"}, "dielectric constant κ": {"bar": "missed, with an error in a change of 37% (45% among films), against a bar of 15% and 90% for predicting no change", "least_change_taken_as_resolved": "57%"}, "Tauc gap": {"bar": "missed, with an error in a change of 23%, against a bar of 9% and 39% for predicting no change", "least_change_taken_as_resolved": "26%"}, "mean bond length": {"bar": "missed, with an error in a change of 2.7% among films, against a bar of 2% and 22% for predicting no change", "least_change_taken_as_resolved": "4%"}, "mean coordination number": {"bar": "missed, with an error in a change of 13% (15% among films), against a bar of 10% and 69% for predicting no change", "least_change_taken_as_resolved": "17%"}}}, "atoms_in_the_cell": {"Bi": 4, "Ge": 25, "O": 66, "Si": 5}, "density_g_per_cm3": 3.909, "youngs_modulus_gpa": 45.066, "mean_coordination": 4.0, "mean_bond_length_angstrom": 1.776, "formation_energy_ev_per_atom": -1.877, "bulk_modulus_gpa": 25.371, "shear_modulus_gpa": 18.716, "failures": [], "structure_from_the_learned_potential": {"cubic_cell_side_angstrom": 11.855, "positions_angstrom": {"Bi": [[8.185, 6.565, 3.431], [3.552, 9.063, 8.056], [1.774, 1.893, 1.887], [9.326, 8.573, 6.273]], "Ge": [[6.299, 9.068, 2.911], [11.22, 7.945, 3.246], [6.875, 5.864, 6.819], [4.233, 1.045, 8.094], [9.928, 3.589, 2.8], [6.738, 0.18, 11.426], [0.432, 9.759, 10.387], [11.366, 0.408, 8.846], [2.912, 3.154, 5.98], [11.562, 6.113, 7.541], [2.724, 4.702, 0.411], [6.949, 11.44, 8.393], [9.681, 4.16, 5.874], [2.135, 0.565, 10.47], [3.985, 4.015, 2.996], [8.862, 1.791, 7.51], [10.271, 0.319, 2.818], [5.452, 3.067, 11.523], [6.472, 3.424, 8.645], [7.23, 0.237, 2.632], [0.688, 6.538, 10.509], [0.193, 10.299, 4.77], [1.569, 0.442, 6.473], [4.674, 7.668, 5.161], [6.808, 8.308, 9.019]], "O": [[6.118, 6.655, 5.462], [5.794, 1.851, 8.562], [7.735, 0.534, 0.974], [10.357, 4.447, 4.265], [10.534, 4.44, 1.426], [0.671, 8.786, 4.016], [7.587, 0.242, 9.906], [6.32, 10.336, 11.546], [5.118, 8.35, 9.215], [5.855, 4.694, 7.586], [11.64, 11.66, 3.736], [1.685, 10.904, 5.412], [8.189, 3.701, 2.924], [1.566, 2.034, 5.755], [6.679, 8.36, 1.336], [3.31, 6.582, 5.21], [2.142, 6.076, 11.35], [6.48, 1.694, 3.186], [0.397, 5.617, 9.069], [8.715, 11.82, 3.527], [9.443, 2.424, 5.964], [11.091, 10.611, 9.414], [11.795, 6.673, 2.225], [0.901, 8.168, 9.861], [10.372, 9.244, 2.422], [4.168, 2.169, 6.657], [8.124, 3.271, 8.093], [10.022, 7.336, 4.434], [3.096, 7.013, 7.811], [0.933, 6.465, 6.345], [5.673, 4.174, 3.494], [1.942, 10.652, 10.251], [5.412, 1.306, 11.504], [2.307, 0.69, 0.32], [4.658, 8.993, 6.256], [11.124, 6.356, 11.526], [6.472, 3.852, 10.323], [3.936, 3.878, 11.295], [10.734, 10.004, 5.853], [3.781, 2.515, 2.113], [0.61, 1.246, 9.904], [3.488, 5.296, 1.904], [11.836, 0.343, 7.175], [5.215, 11.335, 8.147], [1.412, 3.622, 0.777], [10.469, 7.456, 7.597], [9.268, 6.746, 1.603], [4.888, 8.234, 3.507], [6.372, 3.483, 1.089], [10.447, 11.538, 1.206], [8.282, 5.278, 5.885], [2.815, 0.018, 7.581], [2.651, 4.561, 6.96], [7.525, 9.754, 8.266], [7.481, 7.056, 7.957], [6.084, 10.802, 2.846], [10.797, 4.595, 7.098], [9.942, 1.382, 8.806], [7.687, 8.599, 3.86], [8.827, 9.65, 0.325], [2.97, 3.862, 4.386], [3.438, 1.382, 9.661], [11.536, 9.447, 0.075], [10.61, 2.021, 2.641], [7.465, 8.081, 10.624], [7.865, 0.4, 7.129]], "Si": [[7.333, 9.088, 0.026], [10.67, 6.05, 1.185], [10.278, 9.937, 0.959], [2.521, 6.154, 6.594], [6.672, 3.205, 2.636]]}}, "structure_relaxed_by_dft": {"cubic_cell_side_angstrom": 11.78, "positions_angstrom": {"Bi": [[8.051, 6.523, 3.359], [3.507, 9.056, 8.011], [1.809, 1.908, 1.981], [9.16, 8.528, 6.203]], "Ge": [[6.244, 9.043, 2.918], [11.124, 7.829, 3.245], [6.81, 5.791, 6.729], [4.209, 1.025, 8.059], [9.922, 3.569, 2.741], [6.725, 0.163, 11.379], [0.447, 9.706, 10.337], [11.278, 0.442, 8.831], [2.861, 3.122, 5.934], [11.442, 6.1, 7.471], [2.707, 4.709, 0.435], [6.917, 11.355, 8.338], [9.625, 4.138, 5.775], [2.14, 0.596, 10.445], [3.998, 4.051, 2.988], [8.816, 1.786, 7.42], [10.272, 0.307, 2.802], [5.408, 3.044, 11.49], [6.426, 3.39, 8.579], [7.221, 0.263, 2.643], [0.689, 6.513, 10.403], [0.182, 10.177, 4.752], [1.531, 0.404, 6.444], [4.613, 7.634, 5.123], [6.755, 8.223, 8.963]], "O": [[6.057, 6.607, 5.382], [5.808, 1.786, 8.472], [7.741, 0.549, 0.987], [10.383, 4.422, 4.201], [10.425, 4.401, 1.319], [0.662, 8.645, 4.035], [7.576, 0.207, 9.858], [6.287, 10.246, 11.515], [5.065, 8.297, 9.185], [5.767, 4.641, 7.51], [11.653, 11.573, 3.714], [1.672, 10.735, 5.459], [8.184, 3.686, 2.946], [1.543, 1.971, 5.661], [6.673, 8.275, 1.375], [3.263, 6.527, 5.144], [2.128, 6.073, 11.282], [6.458, 1.71, 3.215], [0.406, 5.578, 8.972], [8.712, 11.764, 3.531], [9.384, 2.394, 5.857], [10.997, 10.577, 9.424], [11.711, 6.586, 2.185], [0.925, 8.139, 9.741], [10.317, 9.183, 2.447], [4.129, 2.155, 6.627], [8.067, 3.281, 7.977], [9.894, 7.236, 4.409], [3.033, 6.997, 7.734], [0.872, 6.442, 6.249], [5.683, 4.211, 3.509], [1.959, 10.6, 10.206], [5.386, 1.276, 11.482], [2.273, 0.699, 0.379], [4.657, 8.962, 6.22], [11.032, 6.351, 11.393], [6.429, 3.8, 10.262], [3.897, 3.862, 11.231], [10.591, 9.96, 5.781], [3.841, 2.555, 2.071], [0.624, 1.287, 9.857], [3.507, 5.34, 1.902], [11.721, 0.335, 7.149], [5.171, 11.223, 8.108], [1.391, 3.651, 0.876], [10.353, 7.442, 7.554], [9.195, 6.731, 1.557], [4.81, 8.213, 3.467], [6.375, 3.494, 1.097], [10.432, 11.45, 1.186], [8.206, 5.24, 5.747], [2.762, 0.022, 7.59], [2.572, 4.533, 6.899], [7.496, 9.66, 8.202], [7.42, 6.97, 7.886], [6.041, 10.776, 2.835], [10.682, 4.571, 7.054], [9.863, 1.435, 8.766], [7.62, 8.578, 3.896], [8.792, 9.574, 0.327], [2.923, 3.804, 4.323], [3.456, 1.404, 9.637], [11.505, 9.327, 0.102], [10.638, 2.008, 2.592], [7.421, 7.981, 10.568], [7.846, 0.363, 7.062]], "Si": [[7.305, 8.993, 0.044], [10.579, 6.012, 1.12], [10.242, 9.847, 0.968], [2.454, 6.126, 6.526], [6.66, 3.214, 2.651]]}}, "run_times": ["melt and quench on the learned potential PET-MAD-S 1.6 (with VASP's single points, to correct its pressure), 6 runs (97 to 102 atoms): 7,227 to 9,920 s each on 4 vCPUs (AMD EPYC).", "r²SCAN+rVV10 relaxation in VASP, 6 runs (97 to 102 atoms): 932 to 3,173 s each on 16 vCPUs (AMD EPYC, Intel Xeon).", "r²SCAN response to a field in VASP, 4 runs (97 to 102 atoms): 3,054 to 3,350 s each on 16 vCPUs (AMD EPYC).", "r²SCAN response to a field in VASP (again, by damped steps, as the Born charges had missed their sum rule), 2 runs (97 atoms): 3,081 to 3,467 s each on 16 vCPUs (AMD EPYC, Intel Xeon).", "r²SCAN+rVV10 force constants in VASP, 3 runs (97 atoms): 1,759 to 2,244 s each on 16 vCPUs (AMD EPYC, Intel Xeon).", "r²SCAN+rVV10 elastic constants in VASP, 6 runs (97 to 102 atoms): 1,637 to 3,330 s each on 16 vCPUs (AMD EPYC).", "HSE06 levels in VASP, 4 runs (97 to 102 atoms): 251 to 344 s each on 16 vCPUs (AMD EPYC, Intel Xeon).", "r²SCAN optical spectrum in VASP, 4 runs (97 to 102 atoms): 641 to 776 s each on 16 vCPUs (AMD EPYC, Intel Xeon).", "r²SCAN response to a field in VASP (again, by damped steps, as the Born charges had missed their sum rule), with no result: 6,748 s on 16 vCPUs (AMD EPYC)."]}